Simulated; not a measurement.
{"formula": "La6As3TeSe2", "space_group": "C2/m", "property": "optical response and colour of a metal", "method": {"name": "r²SCAN+rVV10", "program": "dft", "known_error": "In our tests on 21 metals, its reflectance near 633 nm missed the measured one by 4 percentage points in the median, but by 19 to 28 in copper, TiN and AuAl₂, and in an earlier test by 38 in VN."}, "notes": ["The spectrum is that of independent particles, without local fields or spin–orbit coupling. The free electrons' damping isn't calculated, but taken as 0.1 eV. The transitions between bands are smeared by 0.1 eV, and their lifetimes, which would smooth peaks and dips, are left out.", "A reflectance is a flat surface's at normal incidence, and the colour is that of its mirror reflection in daylight. They and ε are means over polarisations. The film is free-standing and has that mean ε, and the sunlight is AM1.5G. The sphere is far smaller than the wavelength, and a value for a range is a mean over photon energy. The dip is the lowest clear local minimum from 390 to 750 nm, and its place is only rough.", "r²SCAN+rVV10 misplaces the f levels of La, so the transitions from or to them are unreliable.", "The lowest plasmon is taken as the first energy at which ε₁ rises through zero with an ε₂ under 2, or under 5 if that zero is sharp. The strongest peak of energy loss can lie far higher."], "values": {"unscreened_plasma_energy_of_free_electrons_eV": 3.75, "least_unscreened_plasma_energy_over_polarisations_eV": 3.6, "polarisation_of_plasmon_and_onset": "none, as they are those of the mean ε", "lowest_plasmon_eV": 1.43, "interband_onset_eV": null, "width_of_clear_window_above_plasmon_eV": 0.48, "reflectance_percent": {"450 nm": 28, "550 nm": 26, "633 nm": 18, "650 nm": 17}, "permittivity_at_633_nm": {"ε1": 6.0, "ε2": 1.3}, "dip_in_reflectance": {"wavelength_nm": 420, "reflectance_percent": 25}, "interband_ε2": {"0.5 eV": 7.7, "0.75 eV": 2.5, "1 eV": 1.0, "1.25 eV": 0.56, "1.5 eV": 0.42, "2 eV": 1.2, "3 eV": 4.9, "5 eV": 7.9}, "colour_CIELAB": {"L*": 57, "a*": -9, "b*": -4, "C*": 10}, "sunlight_absorbed_by_an_opaque_piece_percent": 60, "daylight_through_a_10_nm_film_percent": 64, "width_of_hyperbolic_range_eV": 0.0, "absorption_of_a_small_sphere_in_water_um2_per_um3": {"400 to 700 nm": 8.5, "700 to 1350 nm": 21}, "mean_interband_ε2_from_800_to_2500_nm": 1.8}, "structure": {"cell": {"a": 19.131, "b": 4.366, "c": 8.791, "beta": 103.81}, "sites": [["La", "4i", 0.1648, 0, 0.0881], ["La", "4i", 0.1729, 0, 0.5803], ["La", "4i", 0.4986, 0, 0.7664], ["As", "2a", 0, 0, 0], ["As", "4i", 0.3345, 0, 0.668], ["Te", "2c", 0, 0, 0.5], ["Se", "4i", 0.3323, 0, 0.1658]], "relaxed_in": "r²SCAN+rVV10", "starting_structure": "a calculated one from the Alexandria database"}, "ground_state": {"method": "r²SCAN+rVV10", "program": "dft", "energy_above_hull_meV_per_atom": 11, "magnetic_order": "none"}, "notes_on_the_results": {"notes": ["The free electrons' plasma energy is 3.75 eV (3.9 at 24° from a, 3.8 along b and 3.6 at 10° from c). With the transitions between bands, the lowest plasmon lies at 1.43 eV, where the mean ε₁ rises through zero and ε₂, with the free electrons' part, is 0.91.", "Up to 8 eV, the mean ε₂ of the transitions between bands has local peaks of 6.3 at 2.6 eV and 9.1 at 4.4 eV. It is already over 1 at 0.3 eV, the lowest energy that is looked at, so no onset is given. But it falls under 1 higher up. Counting only energies below 5 eV, it stays there longest from 1.02 eV, and that stretch ends at 1.91 eV. It stays under 1 from the plasmon up to 1.91 eV, which is a clear window of 0.48 eV.", "Between 0.5 and 5 eV, a small sphere of it in water absorbs with its most prominent peak at 1.24 eV, where its cross-section for each volume is 106 μm² per μm³ and ε is −3.5 + 1.1i for the polarisation that absorbs most. The sphere's plasmon needs ε₁ near −3.5 and a small ε₂.", "From 6.31 eV to 6.71 eV, ε₁ is negative for one polarisation and positive for another. But to count as hyperbolic it has to be larger in size than ε₂ in both, and no such range is 0.05 eV wide. Within that stretch it comes nearest at 6.60 eV, where ε is −0.82 + 8.6i at 49° from a and 0.87 + 8.5i at 35° from c."]}, "run_times": {"this_property": ["r²SCAN+rVV10 single point with independent-particle optics (12 atoms, 200 k-points, 100-point k-mesh for the optics, 250 bands, k·p interpolation between the k-points): 2.3 min on 16 vCPUs (AMD EPYC)."]}}